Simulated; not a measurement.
{"title": "Infrared bands before and after a step. Co-reactant's ligand exchange, on hydroxylated monoclinic HfO₂(-111), with 2.3 terminal OH and 2.3 bridging OH per nm²: first HfCl₄ binds at O–H and loses Cl as HCl; then the grafted group loses Cl as HCl to another O–H; and in this step H₂O replaces the grafted group's Cl with OH, releasing HCl", "sort": "co-reactant's ligand exchange", "process": "Steps of this sort occur in a co-reactant's half-cycle of atomic layer deposition. These molecules and this surface are one of many combinations that were calculated for comparison, and need not be a working process.", "equation": "(O)₂HfCl₂* + H₂O → (O)₂HfCl(OH)* + HCl", "notation": "A star marks what is bound to the surface. The atoms before a grafted atom count the surface's hydrogens that its ligands have taken, and it may be bonded to more.", "surface": "hydroxylated monoclinic HfO₂(-111), with 2.3 terminal OH and 2.3 bridging OH per nm², carrying the product of O–H* + HfCl₄ → O–HfCl₃* + HCl, and then of O–H* + O–HfCl₃* → (O)₂HfCl₂* + HCl. Its Hf atom is bonded to two O of the face's own", "molecules": ["HfCl₄, hafnium tetrachloride", "H₂O, water", "HCl, hydrogen chloride"], "series": [{"series": "on several surfaces: first HfCl₄ binds at X–H and loses Cl as HCl; then the grafted group loses Cl as HCl to another X–H; and in this step H₂O replaces the grafted group's Cl with OH, releasing HCl", "what_changes": "the surface", "here": "hydroxylated monoclinic HfO₂(-111), with 2.3 terminal OH and 2.3 bridging OH per nm²"}, {"series": "on hydroxylated monoclinic HfO₂(-111), with 2.3 terminal OH and 2.3 bridging OH per nm²: first HfL₄ binds at O–H and loses L as HL; then the grafted group loses L as HL to another O–H; and in this step H₂O replaces the grafted group's L with OH, releasing HL", "what_changes": "the ligand L", "here": "Cl"}, {"series": "on hydroxylated monoclinic HfO₂(-111), with 2.3 terminal OH and 2.3 bridging OH per nm²: H₂O replaces one Cl of grafted HfCl₄", "what_changes": "the number of ligands lost to the surface before", "here": 2}], "method": {"structures": "The slab was cut from the bulk crystal, with 3 trilayers, of which the lowest is held. Water was split on it, at places that were sought with the learned potential PET-MAD and ranked in r²SCAN+rVV10. Its back has the same ending, which is held too. The cell has r²SCAN+rVV10's own lattice constants. A terminal OH can lean over to bridge two Hf at almost no change of energy, so an adsorbate can move it. On the like face of ZrO₂ every OH is bridging. A learned potential (or in a few steps a rule) proposed the step's product, and r²SCAN+rVV10 in our DFT code relaxed it and the surface before the step. Lower forms may exist. The periodic cell is 11.87 by 12.09 Å at 114°, with about 10 Å of vacuum along z. For this record each method relaxed all but the 45 held atoms again, in that same cell, by our quasi-Newton optimiser on VASP's forces, to 0.015 eV/Å unless a doubt says otherwise.", "dft": "Plane-wave PAW DFT in VASP 6.6.1, with a cutoff of 520 eV, the Γ point alone, Gaussian smearing of 0.01 eV, a dipole correction, and no spin unless a note says so. A value is r²SCAN+rVV10's unless it names another method.", "vibrations": "Each method's force constants are from central differences of its forces, at ±0.03 Å, or ±0.015 Å for an H on C, N, O, F or another H. Only the atoms whose positions are listed move: the added and the reacting groups, some other groups whose bond to H the step stretches, shortens or turns, and some of the atoms that hold them. The others are held in place, and atoms that a translation of the slab relates share their constants.", "bands": "A band gathers nearby modes with one assignment, and gives their summed intensity and their mean wavenumber, weighted by the intensities of r²SCAN+rVV10's modes. Another method's modes, and those with every moving H replaced by D, are matched by overlap, and left out where that is poor. Modes under 300 cm⁻¹ aren't given, nor the slab's own, nor most that are dark because like groups move out of phase. A band's coupling is the kinetic energy that the held neighbours would have as free masses, as a share of its own. It's stated from 4%, where the band is less sure, and the band is left out from 8%, or from 30% for a ligand's own motion. Some that are given still lie among the slab's own phonons, and would mix with them.", "assignments": "Our code makes the assignments, by each bond's share of the potential energy and the bends' kinetic energies. Shares are rough for bends, and for bonds in a ring or a bridge, so a name with a share under half is unsure too. “On” lists a group's bonded neighbours, and a dash says nothing of a bond's order. Symmetric and antisymmetric compare a bridge's bonds to like atoms, and otherwise the like bonds of the atom that is named first. A skeletal bend changes the directions of the named atom's bonds to heavy atoms. Its share is scaled down above 1100 cm⁻¹, where such motion is mostly recoil. A group is called hydrogen-bonded if its H points towards a C, N, O or F within 2.2 Å, and weakly so within 2.6 Å. Those limits are 2.3 and 2.9 Å for a heavier chalcogen or halogen, and 1.8 and 2.05 Å for a hydride. A force constant is the Cartesian one between the bond's two atoms, along the bond, and not a valence one.", "intensities": "An intensity is the usual double-harmonic one, per mole of cells, for only the named directions of the field. The normal one is from the slope of the whole cell's dipole, so it includes the slab's screening, and is that for a field in the vacuum. That slope is found from the forces in fields of ±0.1 V/Å in PBEsol, and otherwise from the displacements. The in-plane one sums both directions, from PBEsol's Born charges by perturbation theory, with no dipole correction. These are rough on so few k-points, and what their sum misses zero by is taken off the slab's own heavy atoms.", "anharmonicity": "“With anharmonicity” is an estimate for stretches of H, which takes each bond as a Morse oscillator whose exponent is from DFT's forces at ±0.06 Å, with one exponent for all of a carbon's H. It's rough for hydrogen-bonded groups."}, "known_errors": ["Against 27 measured bands of groups on oxides and nitrides, mostly as powders or films, r²SCAN+rVV10's wavenumbers (with anharmonicity for stretches of H, and otherwise harmonic) are a median 1.5% off, or 27 cm⁻¹, with 11 too high. 25 are within 6%, and the worst is 9% off. Of 24 differences of 20 cm⁻¹ or more between like bands, 19 have the right sign, and their median error is 60%. 2 more measured bands couldn't be matched with a calculated one. 1 hadn't finished, and couldn't turn the verdict. That missed our marks, which were a median of 2.5%, nine in ten within 6%, four signs in five, and differences to 50%.", "Intensities weren't checked on surfaces. In 21 measured bands of 8 small gases, r²SCAN+rVV10's are a median 18% off, and lie between 0.7 and 1.6 times the measured ones, which are themselves unsure by 10 to 20%.", "The former's intensities of over 10 km/mol changed by a median of under 1% (at most 87%).", "The former's intensities of over 10 km/mol changed by a median 3% (at most 25%).", "Wavenumbers are unscaled, and are for this one structure at rest, with its periodic images moving in phase. Overtones, Fermi resonances, line widths, temperature, other conformers and sites, and coupling to groups that are held are all left out."], "before_the_step": {"moving_atoms": "Hf₇H₃O₆Cl₂", "modes_given": "18 of 54", "bands": [{"assignment": "O–H stretch of weakly hydrogen-bonded OH on Hf", "at": "O120", "modes": 1, "harmonic_per_cm": {"r²SCAN+rVV10": 3740, "rev-vdW-DF2": 3604, "PBEsol": 3595}, "with_anharmonicity_per_cm": 3544, "harmonic_with_D_per_cm": 2723, "bond_Å": {"r²SCAN+rVV10": 0.965, "rev-vdW-DF2": 0.976, "PBEsol": 0.978}, "force_constant_eV_per_Å2": 48.0, "hydrogen_bond": "2.53 Å from H to Cl"}, {"assignment": "O–H stretch of hydrogen-bonded OH on two Hf", "at": "O115", "modes": 1, "harmonic_per_cm": {"r²SCAN+rVV10": 3471, "rev-vdW-DF2": 3296, "PBEsol": 3038}, "with_anharmonicity_per_cm": 3243, "harmonic_with_D_per_cm": 2528, "bond_Å": {"r²SCAN+rVV10": 0.98, "rev-vdW-DF2": 0.993, "PBEsol": 1.009}, "force_constant_eV_per_Å2": 41.6, "hydrogen_bond": "2.06 Å from H to O"}, {"assignment": "O–H stretch of hydrogen-bonded OH on two Hf", "at": "O117", "modes": 1, "harmonic_per_cm": {"r²SCAN+rVV10": 3220, "rev-vdW-DF2": 3032, "PBEsol": 2723}, "with_anharmonicity_per_cm": 2942, "harmonic_with_D_per_cm": 2347, "bond_Å": {"r²SCAN+rVV10": 0.992, "rev-vdW-DF2": 1.007, "PBEsol": 1.028}, "force_constant_eV_per_Å2": 36.0, "hydrogen_bond": "1.79 Å from H to O"}, {"assignment": "bend of OH on two Hf", "at": "O117", "modes": 1, "harmonic_per_cm": {"r²SCAN+rVV10": 1050, "rev-vdW-DF2": 1048, "PBEsol": 1121}, "harmonic_with_D_per_cm": 763, "normal_intensity_km_per_mol": {"r²SCAN+rVV10": 1.1, "rev-vdW-DF2": 1.1, "PBEsol": 0.6}}, {"assignment": "bend of OH on two Hf", "at": "O115", "modes": 1, "harmonic_per_cm": {"r²SCAN+rVV10": 977, "rev-vdW-DF2": 982, "PBEsol": 1076}, "harmonic_with_D_per_cm": 711}, {"assignment": "bend of OH on two Hf", "at": "O117", "modes": 1, "harmonic_per_cm": {"r²SCAN+rVV10": 869, "rev-vdW-DF2": 875, "PBEsol": 978}, "harmonic_with_D_per_cm": 630}, {"assignment": "antisymmetric Hf–O stretch of O on two Hf", "at": "O121", "modes": 1, "harmonic_per_cm": {"r²SCAN+rVV10": 768, "rev-vdW-DF2": 746, "PBEsol": 756}, "harmonic_with_D_per_cm": 768, "bond_Å": {"r²SCAN+rVV10": 1.92, "rev-vdW-DF2": 1.93, "PBEsol": 1.92}, "force_constant_eV_per_Å2": 21.0}, {"assignment": "bend of OH on two Hf", "at": "O115", "modes": 1, "harmonic_per_cm": {"r²SCAN+rVV10": 730, "rev-vdW-DF2": 743, "PBEsol": 851}, "harmonic_with_D_per_cm": 537}, {"assignment": "bend of OH on Hf", "at": "O120", "share_percent": 74, "modes": 1, "harmonic_per_cm": {"r²SCAN+rVV10": 664, "rev-vdW-DF2": 664, "PBEsol": 684}, "harmonic_with_D_per_cm": 488}, {"assignment": "antisymmetric Hf–O stretch of O on three Hf", "at": "O116", "share_percent": 46, "mixed_with": "skeletal bend at Hf on seven O (25%); antisymmetric Hf–O stretch of O on two Hf (18%)", "coupling_percent": 7, "modes": 1, "harmonic_per_cm": {"r²SCAN+rVV10": 622, "rev-vdW-DF2": 605, "PBEsol": 608}, "harmonic_with_D_per_cm": 622, "bond_Å": {"r²SCAN+rVV10": 2.046, "rev-vdW-DF2": 2.054, "PBEsol": 2.048}, "force_constant_eV_per_Å2": 8.8}, {"assignment": "Hf–O stretch of OH on Hf", "at": "O120", "modes": 1, "harmonic_per_cm": {"r²SCAN+rVV10": 583, "rev-vdW-DF2": 565, "PBEsol": 556}, "harmonic_with_D_per_cm": 578, "bond_Å": {"r²SCAN+rVV10": 1.988, "rev-vdW-DF2": 2.002, "PBEsol": 2.006}, "force_constant_eV_per_Å2": 15.7}, {"assignment": "antisymmetric Hf–O stretch of O on four Hf", "at": "O113", "coupling_percent": 8, "modes": 1, "harmonic_per_cm": {"r²SCAN+rVV10": 564, "rev-vdW-DF2": 544, "PBEsol": 550}, "harmonic_with_D_per_cm": 564, "bond_Å": {"r²SCAN+rVV10": 2.108, "rev-vdW-DF2": 2.12, "PBEsol": 2.103}, "force_constant_eV_per_Å2": 6.9}, {"assignment": "torsion of OH on Hf", "at": "O120", "modes": 1, "harmonic_per_cm": {"r²SCAN+rVV10": 543, "rev-vdW-DF2": 538, "PBEsol": 541}, "harmonic_with_D_per_cm": 402}, {"assignment": "symmetric Hf–O stretch of OH on two Hf", "at": "O115 O117", "share_percent": 66, "mixed_with": "symmetric Hf–O stretch of O on two Hf (27%)", "coupling_percent": 7, "modes": 3, "harmonic_per_cm": {"r²SCAN+rVV10": 477, "rev-vdW-DF2": 465, "PBEsol": 477}, "range_per_cm": [475, 484], "by_field_per_cm": {"normal": 484, "in_plane": 475}, "harmonic_with_D_per_cm": 473, "bond_Å": {"r²SCAN+rVV10": 2.128, "rev-vdW-DF2": 2.133, "PBEsol": 2.116}, "force_constant_eV_per_Å2": 5.9}, {"assignment": "Hf–Cl stretch of Cl on Hf", "at": "Cl127", "share_percent": 43, "mixed_with": "skeletal bend at Hf on two Cl and three O (15%)", "coupling_percent": 12, "modes": 2, "harmonic_per_cm": {"r²SCAN+rVV10": 386, "rev-vdW-DF2": 373, "PBEsol": 376}, "range_per_cm": [373, 387], "by_field_per_cm": {"normal": 382, "in_plane": 387}, "harmonic_with_D_per_cm": 386, "bond_Å": {"r²SCAN+rVV10": 2.345, "rev-vdW-DF2": 2.352, "PBEsol": 2.34}, "force_constant_eV_per_Å2": 14.1}], "strongest_left_out_for_their_coupling": ["antisymmetric Hf–O stretch of OH on two Hf", "antisymmetric Hf–O stretch of O on four Hf", "Hf–O stretch of O on four Hf", "skeletal bend at Hf on two Cl and three O"], "agreement": "rev-vdW-DF2's wavenumbers lie a mean 2.1% below r²SCAN+rVV10's, and it agrees on the order of 32 of 32 pairs of bands 20 to 200 cm⁻¹ apart. PBEsol's wavenumbers lie a mean 0.2% above r²SCAN+rVV10's, and it agrees on the order of 31 of 32 pairs of bands 20 to 200 cm⁻¹ apart."}, "after_the_step": {"moving_atoms": "Hf₅H₄O₇Cl", "modes_given": "17 of 51", "bands": [{"assignment": "O–H stretch of OH on Hf", "at": "O120", "modes": 1, "harmonic_per_cm": {"r²SCAN+rVV10": 3809, "rev-vdW-DF2": 3682, "PBEsol": 3703}, "with_anharmonicity_per_cm": 3623, "harmonic_with_D_per_cm": 2772, "bond_Å": {"r²SCAN+rVV10": 0.962, "rev-vdW-DF2": 0.972, "PBEsol": 0.972}, "force_constant_eV_per_Å2": 49.6}, {"assignment": "O–H stretch of hydrogen-bonded OH on two Hf", "at": "O128", "modes": 1, "harmonic_per_cm": {"r²SCAN+rVV10": 3641, "rev-vdW-DF2": 3491, "PBEsol": 3180}, "with_anharmonicity_per_cm": 3435, "harmonic_with_D_per_cm": 2650, "bond_Å": {"r²SCAN+rVV10": 0.97, "rev-vdW-DF2": 0.982, "PBEsol": 1.0}, "force_constant_eV_per_Å2": 44.9, "hydrogen_bond": "1.95 Å from H to O"}, {"assignment": "O–H stretch of hydrogen-bonded OH on two Hf", "at": "O115", "modes": 1, "harmonic_per_cm": {"r²SCAN+rVV10": 3152, "rev-vdW-DF2": 2978, "PBEsol": 2673}, "with_anharmonicity_per_cm": 2860, "harmonic_with_D_per_cm": 2299, "bond_Å": {"r²SCAN+rVV10": 0.995, "rev-vdW-DF2": 1.01, "PBEsol": 1.031}, "force_constant_eV_per_Å2": 34.7, "hydrogen_bond": "1.75 Å from H to O"}, {"assignment": "O–H stretch of hydrogen-bonded OH on two Hf", "at": "O117", "modes": 1, "harmonic_per_cm": {"r²SCAN+rVV10": 3115, "rev-vdW-DF2": 2949, "PBEsol": 2645}, "with_anharmonicity_per_cm": 2816, "harmonic_with_D_per_cm": 2272, "bond_Å": {"r²SCAN+rVV10": 0.997, "rev-vdW-DF2": 1.012, "PBEsol": 1.032}, "force_constant_eV_per_Å2": 34.1, "hydrogen_bond": "1.73 Å from H to O"}, {"assignment": "bend of OH on two Hf", "at": "O115 O117", "modes": 2, "harmonic_per_cm": {"r²SCAN+rVV10": 1076, "rev-vdW-DF2": 1067, "PBEsol": 1137}, "harmonic_with_D_per_cm": 780, "normal_intensity_km_per_mol": {"r²SCAN+rVV10": 1.8, "rev-vdW-DF2": 1.3, "PBEsol": 0.5}}, {"assignment": "bend of OH on two Hf", "at": "O115 O117", "modes": 2, "harmonic_per_cm": {"r²SCAN+rVV10": 928, "rev-vdW-DF2": 934, "PBEsol": 1023}, "range_per_cm": [924, 929], "harmonic_with_D_per_cm": 674}, {"assignment": "antisymmetric Hf–O stretch of O on three Hf", "at": "O116", "share_percent": 37, "mixed_with": "antisymmetric Hf–O stretch of O on two Hf (29%); skeletal bend at Hf on seven O (19%)", "modes": 1, "harmonic_per_cm": {"r²SCAN+rVV10": 846, "rev-vdW-DF2": 822}, "harmonic_with_D_per_cm": 839, "bond_Å": {"r²SCAN+rVV10": 1.951, "rev-vdW-DF2": 1.961, "PBEsol": 1.957}, "force_constant_eV_per_Å2": 19.3}, {"assignment": "bend of OH on two Hf", "at": "O128", "modes": 1, "harmonic_per_cm": {"r²SCAN+rVV10": 787, "rev-vdW-DF2": 766, "PBEsol": 875}, "harmonic_with_D_per_cm": 561, "normal_intensity_km_per_mol": {"r²SCAN+rVV10": 0.3, "rev-vdW-DF2": 1.1, "PBEsol": 76}}, {"assignment": "antisymmetric Hf–O stretch of O on two Hf", "at": "O121", "share_percent": 61, "mixed_with": "antisymmetric Hf–O stretch of O on three Hf (33%)", "modes": 1, "harmonic_per_cm": {"r²SCAN+rVV10": 727, "rev-vdW-DF2": 707, "PBEsol": 709}, "harmonic_with_D_per_cm": 728, "normal_intensity_km_per_mol": {"r²SCAN+rVV10": 0.4, "rev-vdW-DF2": 0.2, "PBEsol": 2.9}, "bond_Å": {"r²SCAN+rVV10": 1.895, "rev-vdW-DF2": 1.905, "PBEsol": 1.901}, "force_constant_eV_per_Å2": 25.3}, {"assignment": "bend of OH on Hf", "at": "O120", "modes": 1, "harmonic_per_cm": {"r²SCAN+rVV10": 691, "rev-vdW-DF2": 680, "PBEsol": 689}, "harmonic_with_D_per_cm": 502}, {"assignment": "bend of OH on two Hf", "at": "O128", "share_percent": 45, "mixed_with": "Hf–O stretch of OH on two Hf (44%)", "coupling_percent": 6, "modes": 1, "harmonic_per_cm": {"r²SCAN+rVV10": 624, "rev-vdW-DF2": 612}}, {"assignment": "Hf–O stretch of OH on two Hf", "at": "O128", "share_percent": 46, "mixed_with": "bend of OH on two Hf (41%)", "modes": 1, "harmonic_per_cm": {"r²SCAN+rVV10": 560, "rev-vdW-DF2": 550, "PBEsol": 596}, "bond_Å": {"r²SCAN+rVV10": 2.033, "rev-vdW-DF2": 2.04, "PBEsol": 2.018}, "force_constant_eV_per_Å2": 14.2}, {"assignment": "Hf–O stretch of OH on Hf", "at": "O120", "modes": 1, "harmonic_per_cm": {"r²SCAN+rVV10": 547, "rev-vdW-DF2": 524}, "bond_Å": {"r²SCAN+rVV10": 2.031, "rev-vdW-DF2": 2.045, "PBEsol": 2.044}, "force_constant_eV_per_Å2": 13.0}, {"assignment": "torsion of OH on Hf", "at": "O120", "share_percent": 55, "mixed_with": "bend of OH on two Hf (16%)", "modes": 1, "harmonic_per_cm": {"r²SCAN+rVV10": 520, "rev-vdW-DF2": 510}, "harmonic_with_D_per_cm": 398}, {"assignment": "Hf–Cl stretch of Cl on Hf", "at": "Cl126", "share_percent": 72, "coupling_percent": 7, "modes": 1, "harmonic_per_cm": {"r²SCAN+rVV10": 370, "rev-vdW-DF2": 360, "PBEsol": 363}, "harmonic_with_D_per_cm": 371, "bond_Å": {"r²SCAN+rVV10": 2.359, "rev-vdW-DF2": 2.367, "PBEsol": 2.353}, "force_constant_eV_per_Å2": 13.9}], "strongest_left_out_for_their_coupling": ["antisymmetric Hf–O stretch of OH on two Hf", "Hf–O stretch of O on two Hf", "symmetric Hf–O stretch of OH on two Hf", "skeletal bend at Hf on seven O"], "agreement": "rev-vdW-DF2's wavenumbers lie a mean 2.7% below r²SCAN+rVV10's, and it agrees on the order of 27 of 27 pairs of bands 20 to 200 cm⁻¹ apart. PBEsol's wavenumbers lie a mean 1.5% below r²SCAN+rVV10's, and it agrees on the order of 10 of 10 pairs of bands 20 to 200 cm⁻¹ apart."}, "difference_spectrum": {"about": "r²SCAN+rVV10's harmonic spectrum of the moving groups alone, after the step less before, for a field along the normal, with Gaussian lines 20 cm⁻¹ wide at half height. These are its largest peaks above 1140 cm⁻¹ that come from the bands given, each as the km/mol of one line of the same height. A band that only shifts makes a loss beside a gain, though one of the two can be too low or too weak to be listed. Gases aren't included. Nor are any groups that were held, whose intensities can change by as much or more, as an adsorbate screens or turns them.", "peaks": [{"per_cm": 3809, "mostly": "O–H stretch of OH on Hf"}, {"per_cm": 3740, "mostly": "O–H stretch of weakly hydrogen-bonded OH on Hf"}, {"per_cm": 3641, "mostly": "O–H stretch of hydrogen-bonded OH on two Hf"}, {"per_cm": 3471, "mostly": "O–H stretch of hydrogen-bonded OH on two Hf"}, {"per_cm": 3220, "mostly": "O–H stretch of hydrogen-bonded OH on two Hf"}, {"per_cm": 3152, "mostly": "O–H stretch of hydrogen-bonded OH on two Hf"}, {"per_cm": 3115, "mostly": "O–H stretch of hydrogen-bonded OH on two Hf"}], "held_groups": "By PBEsol's forces in fields of ±0.1 V/Å, and with each bond as a local mode, the held bonds' stretches' summed normal intensity goes from 11 to 8 km/mol for 1 O–H."}, "run_times": ["r²SCAN+rVV10 relaxation in VASP, after a rough warm-up in PBEsol, 2 runs (127 to 128 atoms): 1,904 to 2,163 s each on 32 vCPUs (AMD EPYC, Intel Xeon).", "r²SCAN+rVV10 force constants and dipole derivatives by finite differences in VASP, after a rough warm-up in PBEsol, 18 runs (127 to 128 atoms): 2,549 to 16,000 s each on 32 vCPUs (AMD EPYC, Intel Xeon).", "rev-vdW-DF2 relaxation in VASP, after a rough warm-up in PBEsol, 2 runs (127 to 128 atoms): 1,784 to 2,457 s each on 16 vCPUs (AMD EPYC, Intel Xeon).", "rev-vdW-DF2 force constants and dipole derivatives by finite differences in VASP, after a rough warm-up in PBEsol, 16 runs (127 to 128 atoms): 2,010 to 16,225 s each on 16 vCPUs (AMD EPYC, Intel Xeon).", "PBEsol relaxation in VASP, after a rough warm-up in PBEsol, 2 runs (127 to 128 atoms): 2,234 to 2,963 s each on 16 vCPUs (AMD EPYC).", "PBEsol force constants and dipole derivatives by finite differences in VASP, after a rough warm-up in PBEsol, 16 runs (127 to 128 atoms): 1,254 to 12,051 s each on 16 vCPUs (AMD EPYC, Intel Xeon).", "PBEsol Born charges by perturbation theory in VASP, after a rough warm-up in PBEsol, 2 runs (127 to 128 atoms): 4,543 to 6,137 s each on 16 vCPUs (AMD EPYC).", "PBEsol forces in two fields along the normal in VASP, after a rough warm-up in PBEsol, 2 runs (127 to 128 atoms): 748 to 996 s each on 16 vCPUs (AMD EPYC, Intel Xeon)."]}